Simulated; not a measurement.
{"formula": "Mn2ZrWO8", "space_group": "Cmmm", "property": "electronic permittivity and Born charges", "method": {"name": "HSE06 perturbation theory, with the ions held, on the structure from r²SCAN+U (U = 1.7 eV on Mn and 3 eV on W), in its magnetic order and averaged over that order's domains", "program": "dft", "known_error": "In our tests of HSE06 on 15 magnetic insulators, beside four in which it gave no value or didn't finish, the electronic permittivity was typically 6% from the measured one, and no crystal's mean error was much over 10%, except in two compounds of Eu, whose values were 20 and 51% too high."}, "notes": ["The indices and the reflectance, at normal incidence, hold well below the gap and above the vibrations, and the polarisability is by Clausius and Mossotti's relation. A single permittivity is a mean over directions, and the single index and the reflectance follow from the mean electronic permittivity. The principal indices are listed lowest first, and the birefringence is their spread.", "Tensors have x along a and y in the plane of a and b, and a Born tensor is that of the atom at its site's listed position, with a row for each direction of the field. An element's sites are numbered in the structure's order.", "The structure's stability wasn't tested in HSE06.", "The values leave out spin–orbit coupling.", "The remaining notes are on the crystal's structure and ground state.", "In our tests on oxides, the gap in r²SCAN with a U missed measured ones by 0.5 eV on average, and was about as often too wide as too narrow.", "r²SCAN+U can choose the wrong magnetic order, or give one to a crystal that really has none."], "caution": "Some of these results are doubtful; see the notes after them.", "structure": {"cell": {"a": 6.522, "b": 7.024, "c": 6.05}, "sites": [["Mn", "4k", 0, 0, 0.2496], ["Zr", "2b", 0.5, 0, 0], ["W", "2c", 0.5, 0, 0.5], ["O", "4g", 0.1834, 0, 0], ["O", "4h", 0.1974, 0, 0.5], ["O", "8n", 0, 0.3158, 0.2704]], "relaxed_in": "r²SCAN+U (U = 1.7 eV on Mn and 3 eV on W)", "starting_structure": "a calculated one from the Alexandria database"}, "values": {"electronic_permittivity": 5.19, "refractive_index": 2.28, "principal_refractive_indices": [2.02, 2.327, 2.466], "birefringence": 0.446, "reflectance_below_the_gap": 0.152, "electronic_polarisability_Å3_per_formula_unit": 19.3, "electronic_permittivity_tensor": [[5.41, 0, 0], [0, 4.08, 0], [0, 0, 6.08]], "born_charges_e": [{"site": "Mn", "mean": 3.75, "tensor": [[3.28, 0, 0], [0, 3.35, 0], [0, 0, 4.63]]}, {"site": "Zr", "mean": 5.69, "tensor": [[6.42, 0, 0], [0, 2.83, 0], [0, 0, 7.83]]}, {"site": "W", "mean": 7.89, "tensor": [[9.08, 0, 0], [0, 6.01, 0], [0, 0, 8.57]]}, {"site": "O1", "mean": -2.51, "tensor": [[-3.59, 0, 0], [0, -1.07, 0], [0, 0, -2.86]]}, {"site": "O2", "mean": -2.72, "tensor": [[-4.77, 0, 0], [0, -1.02, 0], [0, 0, -2.36]]}, {"site": "O3", "mean": -2.66, "tensor": [[-1.33, 0, 0], [0, -2.84, -0.75], [0, -0.6, -3.81]]}]}, "ground_state": {"method": "r²SCAN+U", "program": "dft", "energy_above_hull_meV_per_atom": 58, "magnetic_order": "antiferromagnetic"}, "notes_on_the_results": {"notes": ["Where the gap without exact exchange is narrow or closed, as it is here, HSE06's electronic permittivity can be far off."]}, "run_times": {"this_property": ["HSE06 single point (24 atoms, 30 k-points, spin-polarised): 2.6 min on 16 vCPUs (AMD EPYC).", "HSE06 DFPT permittivity and Born charges with their ground state (24 atoms, 30 k-points, further k-points of its own for the field's response, spin-polarised): 9.1 min on 32 vCPUs (AMD EPYC).", "Together these used 5.6 vCPU-hours."]}}